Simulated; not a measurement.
{"formula": "MgZr5Zn6", "space_group": "Immm", "property": "Bader charges", "method": {"name": "r²SCAN, with Bader's analysis of the density", "program": "our DFT code", "known_error": "In our tests on over 100 crystals, our DFT code's and VASP's mean charges of an element differed by 0.01 e in the median, and by about 0.3 e at most, in perchlorates, where our DFT code's match a calculation with all the electrons."}, "notes": ["Sites are numbered by element in the order of the structure's list, and are given only where an element's atoms differ by 0.05 e or more.", "A Bader charge is not an oxidation state: in a salt it's usually smaller, and in an alloy it also counts how the atoms share the space.", "Our own script averages the atoms' charges, and gives any maximum of the density on a bond between two like atoms of a non-metal or metalloid to those atoms.", "Electrons between the atoms, as in an electride, count as an atom's unless the density has a maximum there."], "structure": {"cell": {"a": 4.63, "b": 6.687, "c": 14.059}, "sites": [["Mg", "2a", 0, 0, 0], ["Zr", "2d", 0.5, 0, 0.5], ["Zr", "4i", 0, 0, 0.333], ["Zr", "4j", 0.5, 0, 0.1639], ["Zn", "4h", 0, 0.2577, 0.5], ["Zn", "8l", 0, 0.2455, 0.1651]], "relaxed_in": "r²SCAN", "starting_structure": "a calculated one from the Alexandria database"}, "values": {"mean_charges_e": {"Mg": 1.55, "Zr": 1.1, "Zn": -1.17}, "charges_of_unlike_sites_e": {"Zn1": -1.24, "Zn2": -1.14}, "mean_basin_volumes_Å3": {"Mg": 6.1, "Zr": 17.0, "Zn": 21.1}}, "ground_state": {"method": "r²SCAN", "program": "our DFT code", "energy_above_hull_meV_per_atom": 29, "magnetic_order": "none"}, "run_times": {"this_property": ["Our DFT code, r²SCAN single point with Bader charges (12 atoms, 432 k-points): 12 s on 16 vCPUs (AMD EPYC)."]}}